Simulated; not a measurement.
{"formula": "HoSe2", "space_group": "P4/nmm", "property": "Seebeck coefficient against doping and temperature", "of": {"carriers": "electrons"}, "method": {"name": "Boltzmann equation at a constant relaxation time, on r²SCAN's bands with spin–orbit coupling", "program": "VASP 6.6.1 and BoltzTraP2 26.3.1", "known_error": "In our tests on six undoped semimetals at 300 K, it had the wrong sign in four, and missed the measured coefficients by 9 to 177 μV/K. In later tests with our DFT code on ScAs and WSi₂, whose bands overlap by over 1 eV, it had the right signs, and missed their small coefficients by up to 7 μV/K. Our only test on a doped crystal whose bands overlap by over 0.1 eV in r²SCAN was Cu₃SbSe₄, which is really a semiconductor, and there it missed measured coefficients by up to 340 μV/K."}, "notes": ["The bands are VASP's, with its own PAW files, since our DFT code can't give spin–orbit coupling with the PAW files that we made to hold 4f in the core. So their gap without the coupling can differ from the ground state's.", "Each mass is that of one parabolic band with as many electrons and the same conductivity or Seebeck coefficient. Those are of the electrons alone, and count the undoped crystal's own among them. The Seebeck mass is null where no such band was found.", "While one sign of carrier conducts, the coefficient depends on how the relaxation time changes with energy, and not on its length. The second set of values has scattering in proportion to the density of states, which in doped crystals missed measurements by more, nearly always falling short, and sometimes had the wrong sign. Among undoped semimetals it had the measured sign in CoSi, NbP, NbAs, TaAs and ScAs, but on r²SCAN's bands not in Fe₂VAl.", "Doping only moves the Fermi level in the static crystal's bands, which is crude at 10²¹ per cm³. Phonon drag and polarons are left out, and whether the crystal can be so doped or so heated isn't calculated.", "The remaining notes are on the crystal's structure and ground state.", "A real form can lie above another if it is made at high pressure or temperature. DFT can also misrank two forms, as r²SCAN puts rutile above anatase, and hcp Co above bcc.", "Ho is calculated as trivalent, with its 4f electrons held in the core, so their moment and levels are left out. Its PAW file is pslibrary's, regenerated with an added f projector that was set by agreement with VASP."], "caution": "Some of these results are doubtful; see the notes after them.", "structure": {"origin_choice": 2, "cell": {"a": 4.048, "c": 8.239}, "sites": [["Ho", "2c", 0.25, 0.25, 0.2731], ["Se", "2a", 0.75, 0.25, 0], ["Se", "2c", 0.25, 0.25, 0.6303]], "relaxed_in": "r²SCAN", "starting_structure": "a calculated one from the Materials Project"}, "values": {"net_doping_per_cm3": [1e+18, 1e+19, 1e+20, 1e+21], "seebeck_coefficient_microvolt_per_K": {"300 K": [0, 0, 0, 2], "600 K": [1, 1, 1, 2], "900 K": [1, 1, 2, 3]}, "seebeck_coefficient_with_scattering_by_density_of_states_microvolt_per_K": {"300 K": [1, 1, 1, 7], "600 K": [4, 4, 4, 12], "900 K": [6, 6, 7, 14]}, "seebeck_coefficient_by_axis_microvolt_per_K": {"a": {"300 K": [0, 0, 0, 2], "600 K": [1, 1, 1, 2], "900 K": [1, 1, 2, 4]}, "c": {"300 K": [6, 5, 4, -35], "600 K": [-2, -2, -6, -57], "900 K": [-17, -18, -24, -74]}}, "conductivity_over_relaxation_time_1e18_per_ohm_m_s": {"300 K": [600, 600, 600, 580], "600 K": [600, 600, 600, 590], "900 K": [590, 590, 590, 580]}, "conductivity_over_relaxation_time_by_axis_1e18_per_ohm_m_s": {"a": {"300 K": [890, 890, 890, 880], "600 K": [890, 890, 890, 880], "900 K": [890, 890, 890, 870]}, "c": {"300 K": [2.5, 2.4, 2.4, 3.1], "600 K": [2.6, 2.6, 2.6, 3.5], "900 K": [2.8, 2.8, 2.8, 3.9]}}, "undoped_seebeck_coefficient_microvolt_per_K": {"300 K": 0, "600 K": 1, "900 K": 1}, "undoped_seebeck_coefficient_with_scattering_by_density_of_states_microvolt_per_K": {"300 K": 1, "600 K": 4, "900 K": 6}, "undoped_seebeck_coefficient_by_axis_microvolt_per_K": {"a": {"300 K": 0, "600 K": 1, "900 K": 1}, "c": {"300 K": 6, "600 K": -2, "900 K": -17}}, "undoped_conductivity_over_relaxation_time_1e18_per_ohm_m_s": {"300 K": 600, "600 K": 600, "900 K": 590}, "undoped_conductivity_over_relaxation_time_by_axis_1e18_per_ohm_m_s": {"a": {"300 K": 890, "600 K": 890, "900 K": 890}, "c": {"300 K": 2.5, "600 K": 2.6, "900 K": 2.8}}, "undoped_carriers_of_each_sign_per_cm3": {"300 K": 3.8e+21, "600 K": 3.8e+21, "900 K": 3.8e+21}, "fermi_level_above_the_conduction_band_bottom_eV": {"300 K": [2.31, 2.31, 2.33, 2.48], "600 K": [2.31, 2.31, 2.33, 2.48], "900 K": [2.31, 2.31, 2.33, 2.47]}, "conductivity_mass_in_electron_masses": {"300 K": [0.35, 0.35, 0.35, 0.37], "600 K": [0.35, 0.35, 0.35, 0.37], "900 K": [0.35, 0.35, 0.35, 0.37]}, "seebeck_mass_in_electron_masses": {"300 K": [null, null, null, null], "600 K": [0.25, 0.24, 0.24, null], "900 K": [0.24, 0.24, 0.24, 0.2]}, "highest_power_factor_over_relaxation_time_1e10_W_per_m_K2_s": {"300 K": 2.4e-05}, "doping_at_that_power_factor_per_cm3": {"300 K": 5e+19}, "seebeck_coefficient_at_that_power_factor_microvolt_per_K": {"300 K": 0}, "overlap_of_these_bands_eV": 4.78}, "ground_state": {"method": "r²SCAN", "program": "our DFT code", "energy_above_hull_meV_per_atom": 49, "magnetic_order_without_4f_moments": "none"}, "notes_on_the_results": {"notes": ["The undoped crystal's own electrons and holes change the coefficient by 10 μV/K or more up to 10²¹ per cm³ at 300 K, up to 10²¹ at 600 K and up to 10²¹ at 900 K, and the second set's often at heavier doping and lower temperature too. Those values, of which some even have their sign reversed, hang on the overlap, and on giving electrons and holes the same relaxation time. r²SCAN can close a real gap.", "The bands have an overlap of 4.78 eV, against an overlap of 4.81 eV without spin–orbit coupling. A narrow gap or an overlap can change much with the method, and these results with it. The 4f electrons of Ho are held in the core. That leaves out their moments, which would scatter the carriers, and their levels, which may lie in the gap and trap them.", "Within 0.3 eV of their bottom, the conduction bands have minima at X (2 valleys). Valleys with a barrier of under 15 meV between them count as one.", "BoltzTraP2 interpolated the bands from 736 k-points that symmetry leaves distinct, and misses further points in and around the overlap by about 11 meV.", "If the real crystal has a gap, even HSE06 may leave it too narrow or closed, since the structure was relaxed without one, which can move the bonds that set it.", "The undoped values hang on the overlap, and the coefficient above all on the assumption that electrons and holes have the same relaxation time.", "The values without an axis are for grains of all orientations side by side. It can conduct under 5% as well along c as it does at best, so the coefficient there is of little use, and a few carriers of the other sign can set it.", "The highest power factor is sought among the dopings of 10¹⁷ to 10²¹ per cm³ that give the coefficient the carriers' own sign, and leave the Fermi level within 0.5 eV of the overlap. At 600 and 900 K there is no such doping. At 300 K its coefficient is under 100 μV/K in size, so the carriers' own conduction of heat would leave a poor thermoelectric.", "The remaining notes are on the crystal's structure and ground state.", "Another structure of this formula, one built by analogy with a form of PmSe₂, in space group P2_1/c, lies 17 meV per atom below the crystal."]}, "run_times": {"this_property": ["VASP, r²SCAN single point, 2 runs (6 atoms): 30 s (75 k-points, light settings) and 85 s (384 k-points) on 4 vCPUs (AMD EPYC).", "VASP, r²SCAN single point with band energies (6 atoms, 384 k-points, bands at 108 k-points): 2.5 min on 4 vCPUs (AMD EPYC).", "VASP, r²SCAN+SOC single point with band energies, 4 runs (6 atoms, 384 k-points): from 8.3 min (bands at 40 k-points) to 17 min (bands at 248 k-points) on 16 vCPUs, summing to 56 min.", "BoltzTraP2, band interpolation and Boltzmann transport (6 atoms, 15 bands, 736 irreducible k-points): 26 s on 4 vCPUs (Intel Xeon).", "BoltzTraP2, band interpolation and search for valleys (6 atoms, 15 bands, 736 irreducible k-points): 17 s on 4 vCPUs (Intel Xeon).", "Together these used 15 vCPU-hours."]}}